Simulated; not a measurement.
{"formula": "SrY2Zn6", "space_group": "P6/mmm", "property": "optical response and colour of a metal", "method": {"name": "r²SCAN", "program": "dft", "known_error": "In our tests on 21 metals, its reflectance near 633 nm missed the measured one by 4 percentage points in the median, but by 19 to 28 in copper, TiN and AuAl₂, and in an earlier test by 38 in VN."}, "notes": ["The spectrum is that of independent particles, without local fields or spin–orbit coupling. The free electrons' damping isn't calculated, but taken as 0.1 eV. The transitions between bands are smeared by 0.1 eV, and their lifetimes, which would smooth peaks and dips, are left out.", "A reflectance is a flat surface's at normal incidence, and the colour is that of its mirror reflection in daylight. They and ε are means over polarisations. The film is free-standing and has that mean ε, and the sunlight is AM1.5G. The sphere is far smaller than the wavelength, and a value for a range is a mean over photon energy.", "The lowest plasmon is taken as the first energy at which ε₁ rises through zero with an ε₂ under 2, or under 5 if that zero is sharp. The strongest peak of energy loss can lie far higher. Over 8 eV ε₁ often grazes zero, so the plasmon can be many eV wide, and another zero could have counted. Its energy hasn't been tested against measurement."], "values": {"unscreened_plasma_energy_of_free_electrons_eV": 4.51, "least_unscreened_plasma_energy_over_polarisations_eV": 3.9, "polarisation_of_plasmon_and_onset": "along c", "lowest_plasmon_eV": 12.43, "interband_onset_eV": null, "reflectance_percent": {"450 nm": 38, "550 nm": 59, "633 nm": 68, "650 nm": 69}, "permittivity_at_633_nm": {"ε1": -8.3, "ε2": 8.2}, "interband_ε2": {"0.5 eV": 73, "0.75 eV": 39, "1 eV": 27, "1.25 eV": 23, "1.5 eV": 14, "2 eV": 7.7, "3 eV": 5.4, "5 eV": 7.6}, "plasmonic_quality_−ε1/ε2_at_633_nm": 1.0, "colour_CIELAB": {"L*": 81, "a*": 1, "b*": 23, "C*": 23}, "sunlight_absorbed_by_an_opaque_piece_percent": 34, "daylight_through_a_10_nm_film_percent": 49, "width_of_hyperbolic_range_eV": 0.0, "absorption_of_a_small_sphere_in_water_um2_per_um3": {"400 to 700 nm": 34, "700 to 1350 nm": 5.0}, "mean_interband_ε2_from_800_to_2500_nm": 31}, "structure": {"cell": {"a": 7.748, "c": 3.674}, "sites": [["Sr", "1a", 0, 0, 0], ["Y", "2c", "1/3", "2/3", 0], ["Zn", "6k", 0.339, 0, 0.5]], "relaxed_in": "r²SCAN", "starting_structure": "a calculated one from the Alexandria database"}, "ground_state": {"method": "r²SCAN", "program": "dft", "energy_above_hull_meV_per_atom": 65, "magnetic_order": "none"}, "notes_on_the_results": {"notes": ["The free electrons' plasma energy is 4.51 eV (3.9 across c and 5.5 along c). The plasmon is given for light polarised along c, where the crystal conducts best. That polarisation's ε₁ first rises through zero at 3.62 eV, but with an ε₂ of 5.4 that is too damped to count as a plasmon. The lowest zero that is sharp, or has little loss, is the plasmon at 12.43 eV.", "Up to 8 eV, the mean ε₂ of the transitions between bands has a local peak of 11 at 4.2 eV. For light polarised along c, the ε₂ of the transitions between bands is already over 1 at 0.3 eV, the lowest energy that is looked at, so no onset is given. A clear window, in which it stays under 1 just above the plasmon, is looked for only where the plasmon lies under 5 eV.", "At 633 nm, by axis, ε is −9.9 + 6.2i across c and −5.2 + 12i along c. Depending on the polarisation, it reflects 74% across c and 56% along c, a contrast of 18 points.", "Between 0.5 and 5 eV, a small sphere of it in water absorbs with its most prominent peak at 2.46 eV, where its cross-section for each volume is 53 μm² per μm³ and ε is −2.7 + 3.9i for the polarisation that absorbs most. By 5 eV that cross-section has risen further, to 71. The sphere's plasmon needs ε₁ near −3.5 and a small ε₂.", "From 2.67 eV to 3.61 eV, ε₁ is negative for one polarisation and positive for another, and that is the widest of several such stretches. But to count as hyperbolic it has to be larger in size than ε₂ in both, and no such range is 0.05 eV wide. Within that stretch it comes nearest at 3.16 eV, where ε is 2.4 + 4.8i across c and −3.0 + 5.9i along c."]}, "run_times": {"this_property": ["r²SCAN single point with independent-particle optics (9 atoms, 432 k-points, 125 bands, k·p interpolation between the k-points): 73 s on 4 vCPUs (AMD EPYC)."]}}